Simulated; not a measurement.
{"formula": "KNaCdTe2", "space_group": "I-4m2", "property": "relaxed structure and formation energy", "method": {"name": "r²SCAN+rVV10", "program": "dft"}, "notes": ["A learned potential took the relaxation's first steps, and DFT finished it. No distortion of lower symmetry was looked for, except any that an order of spins or orbitals brings, so the crystal may be unstable against one.", "The values with spin–orbit coupling rest on a further run, with no atom moved. All the others leave it out.", "The hull is built from a list of measured and predicted phases of these elements, in the same method. Most of those were relaxed by a learned potential and then loosely by DFT, which in a few left the potential's cell as it was.", "The formation energy is relative to bcc K, bcc Na, hcp Cd and trigonal Te.", "The gap in r²SCAN+rVV10 is typically 20 to 30% too narrow, by our tests.", "With spin–orbit coupling a gap in r²SCAN+rVV10 is usually too narrow, so it needn't be nearer the real one than the gap without."], "values": {"formation_energy_eV_per_atom": -0.919, "energy_above_hull_meV_per_atom": 46, "cohesive_energy_eV_per_atom": 2.6, "band_gap_eV": 1.47, "gap_is_direct": true, "least_direct_gap_eV": 1.47, "density_g_per_cm3": 4.32, "volume_Å3_per_atom": 33.01, "magnetic_order": "none", "formation_energy_with_spin_orbit_eV_per_atom": -0.914, "band_gap_with_spin_orbit_eV": 1.33, "least_direct_gap_with_spin_orbit_eV": 1.33, "dimensions_of_bonding": 3, "is_polar": false, "nearest_neighbours_Å": {"Cd–Te": 2.94, "Na–Te": 2.94, "K–Te": 3.86}, "neighbours": {"K": "8 Te at 3.86 Å [KTe₈ cube]", "Na": "4 Te at 2.94 Å and 4 Cd at 3.30 Å [NaTe₄ tetrahedron, angles 105 to 112°]", "Cd": "4 Te at 2.94 Å and 4 Na at 3.30 Å [CdTe₄ tetrahedron, angles 105 to 112°]", "Te": "2 Na at 2.94 Å, 2 Cd at 2.94 Å and 4 K at 3.86 Å"}, "lowest_mixture_of_other_formulas": [{"formula": "K2CdTe2", "space_group": "Ibam", "share_of_atoms": 0.5, "formation_energy_eV_per_atom": -1.025, "structure_is_by_analogy": true}, {"formula": "Na4Cd3Te5", "space_group": "Pnma", "share_of_atoms": 0.4, "formation_energy_eV_per_atom": -0.829, "structure_is_by_analogy": true}, {"formula": "Na2Te", "space_group": "Fm-3m", "share_of_atoms": 0.1, "formation_energy_eV_per_atom": -1.104, "structure_is_from": "the Materials Project"}], "energy_above_that_mixture_meV_per_atom": 35}, "structure": {"cell": {"a": 4.661, "c": 15.194}, "sites": [["K", "2a", 0, 0, 0], ["Na", "2c", 0, 0.5, 0.25], ["Cd", "2d", 0, 0.5, 0.75], ["Te", "4e", 0, 0, 0.368]], "relaxed_in": "r²SCAN+rVV10", "before_relaxation": {"source": "a calculated one from the Alexandria database", "space_group": "I-4m2", "cell": {"a": 4.754, "c": 15.328}, "sites": [["K", "2a", 0, 0, 0], ["Na", "2c", 0, 0.5, 0.25], ["Cd", "2d", 0, 0.5, 0.75], ["Te", "4e", 0, 0, 0.3677]]}}, "notes_on_the_results": {"notes": ["Through its 4 Te, Na shares edges with 4 Cd, and corners with 4 Na (Na–Te–Na 105°). Through its 4 Te, Cd shares edges with 4 Na, and corners with 4 Cd (Cd–Te–Cd 105°). That count leaves out K.", "The crystal lies 46 meV per atom above another structure of this formula, one from our own calculations in space group P2/m. That structure has a formation energy of −0.965 eV per atom and 33.9 Å³ per atom, and is listed with 10 atoms in its primitive cell. On its own mesh of k-points, that structure's gap is 1.7 eV in r²SCAN+rVV10.", "No moments survive from a start with parallel spins.", "The band gap is direct, at Γ. The valence bands are as high at a point near k = (0.09, 0.09, 0), to within 0.01 eV. Here k is in the reciprocal axes of the conventional cell."], "on_the_method": {"known_error": "On compounds with a large volume per atom in our tests, it missed measured formation enthalpies by 0.06 eV per atom and volumes by 1.7% on average. Its competing phases and elements may have used any of our builds. Put on one zero, their energies agreed within 0.13 meV per atom in nine of ten, but about one magnetic run in fifty ended in another state."}}, "run_times": {"relaxation_and_ground_state": ["The learned potential PET-MAD, first guess at the structure, which DFT may not use (5 atoms): 12 s on 4 vCPUs (Intel Xeon).", "r²SCAN+rVV10 single point, 3 runs (5 atoms): from 6 s (36 k-points) to 14 s (243 k-points) on 4 vCPUs (Intel Xeon), summing to 33 s.", "r²SCAN+rVV10 relaxation (5 atoms, 75 k-points, 6 steps): 17 s on 4 vCPUs (Intel Xeon).", "r²SCAN+rVV10 single point with band energies, 2 runs (5 atoms, 75 k-points): 8 s (bands at 10 k-points) and 17 s (bands at 55 k-points) on 4 vCPUs (Intel Xeon).", "r²SCAN+rVV10+SOC single point with band energies (5 atoms, 36 k-points, bands at 10 k-points): 15 s on 4 vCPUs (Intel Xeon).", "r²SCAN+rVV10+SOC single point with band energies (5 atoms, 36 k-points, with a search for the band edges over many further k-points): 10 s on 16 vCPUs (Intel Xeon).", "Together these used 9.5 vCPU-minutes."]}}